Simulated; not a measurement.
{"formula": "YBi2O4I", "space_group": "P4/mmm", "property": "infrared spectrum", "method": {"name": "r²SCAN, from the harmonic vibrations at Γ and the Born charges", "program": "dft", "known_error": "In our tests of r²SCAN on 200 measured infrared and Raman lines of 41 crystals, half of the frequencies were within 1.6% and nine in ten within 7%, soft ones worst, but no intensity was compared with a measurement."}, "notes": ["By symmetry, the optical modes are 2A1g + B1g + 3Eg, seen in Raman spectra alone; 3A2u + 4Eu, seen in infrared spectra alone; and B2u, seen in neither.", "Only a few kinds of bond are examined in naming a mode's motion, so it may also stretch others.", "The lines are at their harmonic, transverse frequencies. Stability away from Γ wasn't calculated. Intensities are areas, averaged over directions and for a mole of the formula as it's written. A relative one has the largest as 100, and is null where symmetry forbids the line. Brackets give the direction of the field that is absorbed. Only the main shares of the kinetic energy are given.", "The values leave out spin–orbit coupling.", "The remaining notes are on the crystal's structure and ground state.", "The gap in r²SCAN is typically 20 to 30% too narrow, by our tests.", "With spin–orbit coupling a gap in r²SCAN is usually too narrow, so it needn't be nearer the real one than the gap without."], "values": {"infrared_active_lines": 7, "strongest_line_cm-1": 266, "its_intensity_km_per_mol": 4821, "total_intensity_km_per_mol": 7799, "highest_polar_longitudinal_frequency_cm-1": 527, "lines": [{"frequency_cm-1": 57, "symmetry": "Eu (⊥ c)", "relative_intensity": 4, "raman_active": false, "kinetic_energy": "I 81%, Bi 17%"}, {"frequency_cm-1": 58, "symmetry": "Eg", "relative_intensity": null, "raman_active": true, "kinetic_energy": "Bi 96%"}, {"frequency_cm-1": 69, "symmetry": "A2u (∥ c)", "relative_intensity": 2, "raman_active": false, "kinetic_energy": "I 80%"}, {"frequency_cm-1": 122, "symmetry": "A1g", "relative_intensity": null, "raman_active": true, "kinetic_energy": "Bi 96%"}, {"frequency_cm-1": 129, "symmetry": "Eu (⊥ c)", "relative_intensity": 3, "raman_active": false, "kinetic_energy": "Y 72%, Bi 21%"}, {"frequency_cm-1": 233, "symmetry": "A2u (∥ c)", "relative_intensity": 0, "raman_active": false, "kinetic_energy": "Y 73%, Bi 24%"}, {"frequency_cm-1": 259, "symmetry": "Eg", "relative_intensity": null, "raman_active": true, "kinetic_energy": "O 96%", "motion": "stretches Bi–O and Y–O"}, {"frequency_cm-1": 266, "symmetry": "Eu (⊥ c)", "relative_intensity": 100, "raman_active": false, "kinetic_energy": "O 83%", "motion": "stretches Y–O"}, {"frequency_cm-1": 301, "symmetry": "B2u", "relative_intensity": null, "raman_active": false, "kinetic_energy": "O 100%", "motion": "stretches Y–O and Bi–O"}, {"frequency_cm-1": 404, "symmetry": "A2u (∥ c)", "relative_intensity": 36, "raman_active": false, "kinetic_energy": "O 88%", "motion": "stretches Y–O"}, {"frequency_cm-1": 424, "symmetry": "B1g", "relative_intensity": null, "raman_active": true, "kinetic_energy": "O 100%", "motion": "stretches Y–O and Bi–O"}, {"frequency_cm-1": 446, "symmetry": "Eg", "relative_intensity": null, "raman_active": true, "kinetic_energy": "O 100%", "motion": "stretches Bi–O and Y–O"}, {"frequency_cm-1": 449, "symmetry": "Eu (⊥ c)", "relative_intensity": 16, "raman_active": false, "kinetic_energy": "O 100%", "motion": "stretches Bi–O"}, {"frequency_cm-1": 534, "symmetry": "A1g", "relative_intensity": null, "raman_active": true, "kinetic_energy": "O 96%", "motion": "stretches Y–O and Bi–O"}]}, "structure": {"cell": {"a": 3.91, "c": 9.681}, "sites": [["Y", "1a", 0, 0, 0], ["Bi", "2h", 0.5, 0.5, 0.2545], ["O", "4i", 0, 0.5, 0.1418], ["I", "1b", 0, 0, 0.5]], "relaxed_in": "r²SCAN", "starting_structure": "a measured one from the Crystallography Open Database"}, "ground_state": {"method": "r²SCAN", "program": "dft", "energy_above_hull_meV_per_atom": 0, "magnetic_order": "none"}, "notes_on_the_results": {"notes": ["The Born charges, as means over directions and each element's atoms, are 4.31 for Y, 4.49 for Bi, −2.87 for O and −1.84 for I. A line's dipole needn't follow from the mean Born charges, since their principal values run from 3.67 to 5.60 for Y, from 2.99 to 5.25 for Bi and from −4.00 to −2.17 for O."]}, "run_times": {"this_property": ["r²SCAN DFPT Γ-point phonons, permittivity and Born charges with their ground state (8 atoms, 100 k-points, further k-points of its own for the field's response): 27 s on 16 vCPUs (AMD EPYC)."]}}